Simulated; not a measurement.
{"formula": "NaLiNi(PO4)F", "space_group": "P2_1/c", "property": "effective masses", "method": {"name": "r²SCAN+U without spin–orbit coupling or phonons, as the bare bands' conductivity masses, averaged over each edge's carriers at 300 K", "program": "The DFT code and BoltzTraP2 26.3.1"}, "notes": ["A carrier's mass is the harmonic mean over directions.", "The distance to the next band is the least at one k-point, among the states within 0.1 eV of the edge.", "A density-of-states mass is that of one band with both spins which would hold as many carriers.", "The moments are held in their order, which a real crystal may have lost at 300 K. Another order, even of nearly the same energy, can halve or double a heavy mass.", "Values are capped at 50 mₑ. A heavier mass is only rough, and the interpolation's noise can make it far too light.", "These masses can depend strongly on the U, and with the same U two codes differed by a quarter in one of our tests. Real carriers in such a crystal may hop as small polarons, which are left out.", "Coordinates of k are in the reciprocal axes of the conventional cell.", "The remaining notes are on the crystal's structure and ground state.", "In our tests on oxides of divalent Mn or Ni, the gap in r²SCAN with a U was mostly too narrow, by up to 1.8 eV.", "r²SCAN+U can choose the wrong magnetic order, or give one to a crystal that really has none."], "caution": "Some of these results are doubtful; see the notes after them.", "structure": {"cell": {"a": 6.782, "b": 11.174, "c": 5.011, "beta": 89.68}, "sites": [["Na", "4e", 0.0123, 0.1658, 0.2466], ["Li", "4e", 0.2386, 0.08, 0.7347], ["Ni", "4e", 0.4799, 0.1722, 0.266], ["P", "4e", 0.2561, 0.5817, 0.7263], ["O", "4e", 0.0433, 0.6244, 0.7633], ["O", "4e", 0.2826, 0.0417, 0.359], ["O", "4e", 0.3043, 0.5731, 0.4239], ["O", "4e", 0.3968, 0.6714, 0.8637], ["F", "4e", 0.29, 0.2118, 0.9622]], "relaxed_in": "r²SCAN+U (U = 2.4 eV on Ni)", "starting_structure": "a measured one from the Crystallography Open Database"}, "values": {"electron_mass_mₑ": "over 50", "electron_masses_by_direction_mₑ": {"at 3° from the normal to the ab plane": 37, "at 3° from a": "over 50", "along b": "over 50"}, "electron_density_of_states_mass_mₑ": 25, "effective_density_of_conduction_states_at_300_K_per_cm3": 3.1e+21, "conduction_bottom_at": "near k = (0.2, 0.03, 0.01)", "distance_to_the_next_conduction_band_of_its_spin_eV": 0.0, "distance_to_the_conduction_bottom_of_the_other_spin_eV": 0.87, "hole_mass_mₑ": 5.3, "hole_masses_by_direction_mₑ": {"at 4° from [10−1]": 3.5, "along b": 5.8, "at 21° from [101]": 9.5}, "hole_density_of_states_mass_mₑ": 3.2, "effective_density_of_valence_states_at_300_K_per_cm3": 1.5e+20, "valence_top_at": "Γ", "distance_to_the_next_valence_band_of_its_spin_eV": 0.0, "distance_to_the_valence_top_of_the_other_spin_eV": 0.29}, "ground_state": {"method": "r²SCAN+U", "program": "dft", "energy_above_hull_meV_per_atom": 0, "magnetic_order": "ferromagnetic", "kind_of_order_is_decided_in_this_method": false}, "notes_on_the_results": {"notes": ["Electrons, whose edge lies at a point near k = (0.2, 0.03, 0.01): 36.7 mₑ at 3° from the normal to the ab plane, 78 at 3° from a and 110 along b, with a harmonic mean of 61. Their density-of-states mass, that of one band with both spins which would hold as many carriers as all their valleys do, is 24.7 mₑ. At the edge's own wavevector, the next band of its spin lies 0.01 eV higher. Among the states within 0.1 eV of the edge, that vertical distance falls to zero. The other spin's edge lies about 0.87 eV higher.", "HSE06 puts the conduction bottom near k = (0.33, 0, 0.33), so the electrons' masses may differ from these.", "A check of the slopes at some points suggests that the interpolation makes the electrons about 9% too heavy.", "The remaining notes are on the crystal's structure and ground state.", "The magnetic order is undecided, since the lowest states are too close to rank with confidence.", "The gap depends on the order: in r²SCAN+U and on the same k-points, another state, with opposed spins and no net moment, has a gap that is 0.07 eV wider."], "on_the_method": {"known_error": "We have no test on magnets or on bands as narrow as its electrons' and holes', whose masses depend strongly on the functional and the U, and whose real carriers often hop as small polarons."}}, "run_times": {"this_property": ["r²SCAN+U single point with band energies, 7 runs (36 atoms, 108 k-points, spin-polarised): from 27 s (bands at 1 k-point) to 2.6 min (bands at 320 k-points) on 16 vCPUs (AMD EPYC), summing to 11 min.", "BoltzTraP2, band interpolation and Boltzmann transport (36 atoms, 20 bands, 632 irreducible k-points): 25 s on 4 vCPUs (AMD EPYC).", "Together these used 2.9 vCPU-hours."]}}